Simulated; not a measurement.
{"formula": "C16H13BrO", "space_group": "P-1", "property": "band gap", "method": {"name": "HSE06, without phonons or spin–orbit coupling, but for the values that name the coupling", "program": "dft", "known_error": ""}, "notes": ["HSE06's band edges were sought on its k-mesh, at points where the ground state's bands lie at or near their edges, and where its own levels pointed to a narrower gap. So a place that symmetry doesn't fix is usually taken from those bands, and is only rough.", "Coordinates of k are in the reciprocal axes of the conventional cell."], "values": {"band_gap_eV": 3.24, "gap_type": "indirect", "valence_top_at": "zone-boundary point k = (0.5, 0.5, 0)", "conduction_bottom_at": "zone-boundary point k = (0, 0, 0.5)", "least_direct_gap_eV": 3.31, "least_direct_gap_at": "near k = (0.25, 0.25, 0)", "band_gap_with_spin_orbit_eV": 3.24}, "structure": {"cell": {"a": 5.766, "b": 6.974, "c": 15.461, "alpha": 83.28, "beta": 86.89, "gamma": 88.92}, "sites": [["C", "2i", 0.0299, 0.2966, 0.4352], ["C", "2i", 0.0296, 0.3856, 0.1901], ["C", "2i", 0.0478, 0.6382, 0.6536], ["C", "2i", 0.1012, 0.3359, 0.2741], ["C", "2i", 0.0978, 0.7904, 0.4123], ["C", "2i", 0.1528, 0.7535, 0.4959], ["C", "2i", 0.1777, 0.8464, 0.2543], ["C", "2i", 0.1903, 0.5323, 0.8242], ["C", "2i", 0.255, 0.8532, 0.3384], ["C", "2i", 0.2722, 0.4798, 0.9143], ["C", "2i", 0.2674, 0.555, 0.6675], ["C", "2i", 0.3171, 0.9171, 0.1826], ["C", "2i", 0.3346, 0.5003, 0.7516], ["C", "2i", 0.3894, 0.0011, 0.7258], ["C", "2i", 0.4749, 0.9291, 0.3473], ["C", "2i", 0.4665, 0.0054, 0.8095], ["H", "2i", 0.0094, 0.7864, 0.2462], ["H", "2i", 0.0825, 0.2279, 0.602], ["H", "2i", 0.1439, 0.358, 0.1346], ["H", "2i", 0.1799, 0.5626, 0.9614], ["H", "2i", 0.2709, 0.2717, 0.2852], ["H", "2i", 0.2447, 0.3263, 0.9361], ["H", "2i", 0.2224, 0.9381, 0.7186], ["H", "2i", 0.331, 0.7605, 0.5144], ["H", "2i", 0.3876, 0.5329, 0.6131], ["H", "2i", 0.361, 0.9485, 0.8665], ["H", "2i", 0.4581, 0.5048, 0.9162], ["H", "2i", 0.4639, 0.0619, 0.5882], ["H", "2i", 0.5048, 0.4355, 0.7614], ["O", "2i", 0.2379, 0.2798, 0.4492], ["Br", "2i", 0.2016, 0.9134, 0.0698]], "relaxed_in": "r²SCAN+rVV10", "starting_structure": "a measured one from the Crystallography Open Database"}, "ground_state": {"method": "r²SCAN+rVV10", "program": "dft", "energy_above_hull_meV_per_atom": 188, "band_gap_eV": 2.51, "magnetic_order": "none"}, "notes_on_the_results": {"notes": ["Spin–orbit coupling doesn't change the gap in r²SCAN on this structure, and so is taken not to change HSE06's.", "The remaining notes are on the crystal's structure and ground state.", "Its volume ends 7% smaller than in the measured structure from which it began. The calculation leaves out thermal and zero-point expansion."]}, "run_times": {"this_property": ["HSE06 single point with band energies (62 atoms, 16 k-points, bands at 6 k-points): 29 s on 32 vCPUs (Intel Xeon).", "r²SCAN single point, 2 runs (62 atoms): 8 s (16 k-points) and 17 s (72 k-points) on 16 vCPUs (AMD EPYC).", "r²SCAN single point with band energies, 2 runs (62 atoms, 16 k-points): 13 s (bands at 38 k-points) and 18 s (bands at 70 k-points) on 16 vCPUs (AMD EPYC).", "r²SCAN+SOC single point with band energies (62 atoms, 16 k-points, with a search for the band edges over many further k-points): 22 s on 16 vCPUs (AMD EPYC).", "Together these used 36 vCPU-minutes.", "Of these, the runs added for a study of the band edges with spin–orbit coupling (methods run: r²SCAN, r²SCAN+SOC) used 21 vCPU-minutes.", "A calculation may also rest on runs that weren't added for it."]}}